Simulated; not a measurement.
{"formula": "BiPoBr", "space_group": "P3m1", "property": "effective masses", "method": {"name": "r²SCAN+rVV10 without spin–orbit coupling or phonons, as the bare bands' conductivity masses, averaged over each edge's carriers at 300 K", "program": "The DFT code and BoltzTraP2 26.3.1", "known_error": "In our tests on two lead chalcogenides, of whose gaps spin–orbit coupling takes much, masses without it were about four times the measured ones or more."}, "notes": ["A carrier's mass is the harmonic mean over directions.", "The distance to the next band is the least at one k-point, among the states within 0.1 eV of the edge.", "The remaining notes are on the crystal's structure and ground state.", "Nearly all the compounds of Po from which the hull is built are copies of like elements' compounds, so a missing competing phase is likelier than usual.", "Without spin–orbit coupling, the gap in r²SCAN+rVV10 of a compound of Pb, Bi or Po can be far wider than the real one, as it is in PbTe and Bi₂Te₃.", "With spin–orbit coupling a gap in r²SCAN+rVV10 is usually too narrow, so it needn't be nearer the real one than the gap without."], "caution": "Some of these results are doubtful; see the notes after them.", "structure": {"cell": {"a": 4.341, "c": 6.566}, "sites": [["Bi", "1a", 0, 0, 0], ["Po", "1b", "1/3", "2/3", 0.2756], ["Br", "1c", "2/3", "1/3", 0.7106]], "relaxed_in": "r²SCAN+rVV10", "starting_structure": "a guess, made by putting other elements into another crystal's structure, with its cell estimated from like compounds, by learned potentials and a fit to DFT's volumes"}, "values": {"electron_mass_mₑ": 0.15, "electron_masses_by_direction_mₑ": {"in the ab plane": 0.12, "along c": 0.33}, "electron_density_of_states_mass_mₑ": 0.15, "effective_density_of_conduction_states_at_300_K_per_cm3": 1.5e+18, "conduction_bottom_at": "A", "distance_to_the_next_conduction_band_eV": 1.06, "hole_mass_mₑ": 0.52, "hole_masses_by_direction_mₑ": {"in the ab plane": 0.58, "along c": 0.42}, "hole_density_of_states_mass_mₑ": 0.69, "effective_density_of_valence_states_at_300_K_per_cm3": 1.4e+19, "valence_top_at": "A", "distance_to_the_next_valence_band_eV": 0.45}, "ground_state": {"method": "r²SCAN+rVV10", "program": "dft", "energy_above_hull_meV_per_atom": 0, "magnetic_order": "none"}, "notes_on_the_results": {"notes": ["Spin–orbit coupling, which is left out, takes much of HSE06's gap, so the real masses may be far from these, and even several times lighter.", "With spin–orbit coupling HSE06 leaves little or no gap, so the real crystal may be a semimetal without these band edges."]}, "run_times": {"this_property": ["r²SCAN+rVV10 single point with band energies, 6 runs (3 atoms, 240 k-points): from 11 s (bands at 1 k-point) to 48 s (bands at 320 k-points) on 4 vCPUs (Intel Xeon), summing to 3.0 min.", "BoltzTraP2, band interpolation and Boltzmann transport (3 atoms, 2 bands, 498 irreducible k-points): 10 s on 4 vCPUs (AMD EPYC).", "Together these used 13 vCPU-minutes."]}}